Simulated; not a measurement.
{"formula": "Ba2RhOF6", "space_group": "Cc", "property": "altermagnetism and spin splitting", "method": {"name": "r²SCAN", "program": "dft", "known_error": "Its classing of a given order agreed with a second analysis for all 137 antiferromagnets in our tests, and r²SCAN overstated the largest splitting by 40% in the one metal that we set against photoemission (Yang et al., arXiv:2405.12575)."}, "notes": ["These values belong to the calculated collinear order, which may well not be the real one, and another order would have others.", "A mean splitting is over a k-mesh with points where symmetry allows no splitting, which in our tests made it typically 5% too low, and can hide most of a small one.", "The remaining notes are on the crystal's structure and ground state.", "r²SCAN can choose the wrong magnetic order, or give one to a crystal that really has none."], "caution": "Some of these results are doubtful; see the notes after them.", "structure": {"cell": {"a": 11.445, "b": 9.377, "c": 7.035, "beta": 125.48}, "sites": [["Ba", "4a", 0, 0.1208, 0], ["Ba", "4a", 0.2022, 0.3291, 0.6559], ["Rh", "4a", 0.3762, 0.003, 0.5402], ["O", "4a", 0.368, 0.0738, 0.783], ["F", "4a", 0.0026, 0.1479, 0.3754], ["F", "4a", 0.0635, 0.4082, 0.1753], ["F", "4a", 0.1863, 0.089, 0.8893], ["F", "4a", 0.2796, 0.185, 0.3779], ["F", "4a", 0.318, 0.4619, 0.0504], ["F", "4a", 0.4762, 0.1721, 0.2089]], "relaxed_in": "r²SCAN", "starting_structure": "a guess, made by putting other elements into another crystal's structure, and relaxing or resizing it with learned potentials"}, "values": {"is_altermagnet": true, "largest_spin_moment_within_a_sphere_μB": 0.23, "wave_type": "d", "mean_splitting_in_the_top_1_eV_of_filled_states_eV": 0.009, "mean_splitting_in_the_bottom_1_eV_of_empty_states_eV": 0.012, "largest_splitting_in_those_filled_states_eV": 0.052, "is_clearly_below_other_sorts_of_order": false, "best_other_order_less_best_altermagnet_meV_per_magnetic_atom": -0.1}, "ground_state": {"method": "r²SCAN", "program": "dft", "energy_above_hull_meV_per_atom": 3, "magnetic_order": "antiferromagnetic"}, "notes_on_the_results": {"notes": ["In the calculated order, spins are opposed in all of the O–O pairs at 3.78 Å. The real crystal's pattern can be another.", "It is an altermagnet, of d-wave type. No translation or inversion takes one spin's atoms to the other's, but a glide reflection does. So the two spins' bands are split, with a sign that changes across two surfaces through Γ. Of the orders that were searched, the best that isn't an altermagnet lies within 1 meV per O of it, which is too close to rank. That compares the best order of each sort on the structure and k-points of the search's rougher runs, and so leaves out what each gains by relaxing. An order that alternates from cell to cell is no altermagnet. For each of the 5 distinct ways to double the cell, the one that is most like this order was also run, with no atom moved from this order's own relaxed structure. The lowest of those, which alternates across the (010) planes, lies within 1 meV per O of it, which is too close to rank. The energy that is given for the best other order counts the lowest of the doubled cells too.", "The splittings leave out spin–orbit coupling, and are between each band and the same band of the other spin at its k-point. The largest splitting found in the top 1 eV of the filled states is 0.052 eV, between −0.14 and −0.08 eV from the valence top, at a point near k = (0.1, 0.5, 0.4). Bands are paired in order of energy, which understates a splitting where they cross. Here k is in the reciprocal axes of the conventional cell.", "The remaining notes are on the crystal's structure and ground state.", "In r²SCAN, a gap as narrow as this crystal's is often half the real one, or less."]}, "run_times": {"this_property": ["r²SCAN single point, 6 runs (spin-polarised): from 30 s (20 atoms, 4×4×4 k-mesh) to 60 s (40 atoms, 32 k-points) on 16 vCPUs (AMD EPYC), summing to 4.8 min."]}}